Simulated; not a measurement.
{"formula": "PtAuSbO6", "space_group": "C2/c", "property": "magnetic ground state among collinear orders", "method": {"name": "r²SCAN", "program": "dft", "known_error": "On insulators without a U in our tests, it told rightly whether a magnet has a net moment or is an antiferromagnet in 124 of 135, missed measured ordered moments by 0.4 μB on average, and gave an order to 9 of 22 that really have none. Its competing phases and elements may have used any of our builds. Put on one zero, their energies agreed within 0.13 meV per atom in nine of ten, but about one magnetic run in fifty ended in another state."}, "notes": ["The values leave out spin–orbit coupling."], "caution": "Some of these results are doubtful; see the notes after them.", "values": {"magnetic_order": "none", "kind_of_order_is_decided_in_this_method": true, "net_moment_μB_per_formula_unit": 0.0}, "structure": {"cell": {"a": 5.556, "b": 8.624, "c": 9.602, "beta": 103.13}, "sites": [["Pt", "4e", 0, 0.3293, 0.25], ["Au", "4a", 0, 0, 0], ["Sb", "4e", 0, 0.6671, 0.25], ["O", "8f", 0.0946, 0.4975, 0.1378], ["O", "8f", 0.1507, 0.1763, 0.6361], ["O", "8f", 0.1521, 0.179, 0.1274]], "relaxed_in": "r²SCAN", "starting_structure": "a calculated one from the Alexandria database"}, "ground_state": {"method": "r²SCAN", "program": "dft", "energy_above_hull_meV_per_atom": 58}, "notes_on_the_results": {"notes": ["The crystal's relaxation began in space group P-31c with 18 atoms in the primitive cell, and didn't keep that symmetry.", "No moments survive from a start with parallel spins.", "In r²SCAN, a gap as narrow as this crystal's is often half the real one, or less."]}}